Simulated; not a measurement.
{"formula": "Y6IrSn2", "space_group": "P-62m", "property": "magnetic ground state among collinear orders", "method": {"name": "r²SCAN", "program": "dft", "known_error": "On metals with no moment on V to Ni or in an f shell in our tests, it told rightly whether a magnet has a net moment or is an antiferromagnet in 4 of 7, gave moments to 7 of 18 that have no magnetic order, and made weak magnets' moments several times too large. Its competing phases and elements may have used any of our builds. Put on one zero, their energies agreed within 0.13 meV per atom in nine of ten, but about one magnetic run in fifty ended in another state."}, "notes": ["The moments are spins alone, and a site's is that within a sphere whose radius is about 0.4 of its atom's shortest bond.", "A label such as Y1 counts that element's sites, in the structure's order.", "The values with spin–orbit coupling rest on a further run, with no atom moved and the spins started along c. All the others leave it out.", "The polarisation is averaged over about 0.1 eV.", "r²SCAN can give a metal moments that are too large, or that the real one lacks, and can choose the wrong order."], "caution": "Some of these results are doubtful; see the notes after them.", "values": {"magnetic_order": "ferromagnetic", "kind_of_order_is_decided_in_this_method": false, "net_moment_μB_per_formula_unit": 1.74, "magnetisation_T": 0.082, "site_moments_μB": {"Y1": 0.19, "Y2": 0.08, "Sn": -0.06}, "spin_polarisation_at_fermi_level_percent": 78, "with_spin_orbit": {"sizes_of_spin_moments_μB": {"Y": {"from": 0.08, "to": 0.19}}, "net_spin_moment_μB_per_formula_unit": 1.83}, "without_it_on_the_same_k_points": {"sizes_of_spin_moments_μB": {"Y": {"from": 0.08, "to": 0.19}}, "net_spin_moment_μB_per_formula_unit": 1.79}, "list_of_orders": [{"order": "parallel spins", "energy_meV_per_magnetic_atom": 0}, {"order": "no moments", "energy_meV_per_magnetic_atom": 43}]}, "structure": {"cell": {"a": 8.199, "c": 4.279}, "sites": [["Y", "3f", 0.3995, 0, 0], ["Y", "3g", 0.7585, 0, 0.5], ["Ir", "1a", 0, 0, 0], ["Sn", "2d", "1/3", "2/3", 0.5]], "relaxed_in": "r²SCAN", "starting_structure": "a calculated one from the Alexandria database"}, "ground_state": {"method": "r²SCAN", "program": "dft", "energy_above_hull_meV_per_atom": 46}, "notes_on_the_results": {"notes": ["A rougher run with slight opposed spins ended close enough in energy to parallel spins that those may not be the lowest, so the kind of order isn't decided.", "By their coarse meshes of k-points, the list's energies can be several meV off.", "This is the lowest state found from seven collinear starts. The list's distances and energies, per magnetic atom, are from rougher runs with fewer k-points, on the structure relaxed from parallel spins. With the two compared states relaxed and with the full k-points, the best other state lies 39 meV per magnetic atom higher. One rougher run, whose opposed spins are slight within the atomic spheres, ended 16.9 meV per magnetic atom above parallel spins, and isn't counted among the other states. So parallel spins may lead by less or not at all. The atoms that count as magnetic here are half of the Y."]}}